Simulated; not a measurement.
{"material": "amorphous La₂Si₂O₇", "defect": "Pt in place of Si", "method": "These results are calculated by density functional theory, in the hybrid HSE06 unless a key names another functional. The film is modelled by 6 periodic cells, with no surface, which were chosen from 8 for a low energy, a wide gap and few dangling bonds. First the learned potential PET-MAD-S 1.6 quenched them from the melt at about 70 K/ps, with springs to keep hot anions from pairing. r²SCAN then aged each by keeping whichever of over 100 local disturbances lowered it, and r²SCAN+rVV10 relaxed it to zero stress. Plain r²SCAN then relaxed its atoms once more. Each site is a random Si atom of a cell. The film only relaxes about the defect, and isn't melted or annealed with it, so an impurity that was there during growth may be bonded otherwise. Our plane-wave PAW DFT code relaxed each charge at fixed volume and spin, first in r²SCAN (500 eV) from distorted starts and from the neighbouring charges' structures, and then in HSE06 (450 eV) from the best of those, at Γ. Spin–orbit coupling and zero-point motion are left out. Charged cells have Kumagai and Oba's correction, and vertical levels that of Gake et al., both in our own code, with the film's dielectric constants from perturbation theory in r²SCAN, at Γ in one to three of its cells.", "known_error": "In our tests, mostly on vacancies, H and main-group guests in oxides and nitrides, a site's thermodynamic level in HSE06 moved by 0.05 eV in VASP at the same structures (root mean square), by 0.2 in a cell four times as large, and by 0.2 with 60% more starts, which moved a mean of six sites by 0.1. Most hardly moved, and a few by 1 eV or more. Those starts moved HSE06's vertical levels by 0.4 eV, and formation energies in both HSE06 and r²SCAN by 0.2, apart from two sites in Si₃N₄. Where we compared them, HSE06's gaps of such cells lay from about 1.5 eV under measured ones (SiO₂ and AlN) to about 1 over (Nb₂O₅), so whether a level near an edge is in a real film's gap isn't settled.", "check_against_measurements": "In HSE06, eleven vertical levels in amorphous oxides were 0.9 eV from measured absorption, photoemission and detrapping energies (root mean square), which misses our bar of 0.6, though an absorption also has the attraction that these leave out. The error in a change was 1.2 eV, against 2.1 for predicting none. HSE06's thermodynamic levels in two silicate glasses failed against redox potentials in melts: under 80% of pairs were in order, and changes were worse than predicting none. A melt compensates each charge and these cells don't, and the errors follow the defect's charge, by about 1 eV for each unit.", "definitions": "A level is the Fermi level at which two relaxed charges are equal in energy, whatever barrier lies between them. A vertical level keeps the atoms of its first charge, and has no attraction between electron and hole. Each method's edges are its own highest filled and lowest empty levels of the same cell with nothing added. They can be tail states, and they and the film's own traps can lie on the miscoordinated atoms that a fast quench leaves. U is the level at which a charge gains an electron less that at which it loses one. It is given only at sites where every carrier is on or beside the defect, and the spin on the Pt changes in both steps with no bond between anions made or broken, so its mean needn't be the difference of the mean levels. A carrier counts as spread if under about half of it lies in a sphere of 15 atoms' volume. So small a cell can't hold a shallow, hydrogen-like state. A state with no unpaired electron is spin-restricted. Each method has its own state of each charge, which is the lowest that it found, except that one with a spread carrier has to be 0.7 eV lower to count, and one with a carrier trapped elsewhere 0.5 eV. Charges that weren't tried can be lower, as the film itself can trap further carriers. A bond is any contact within 0.45 Å of the covalent radii's sum that no third atom bridges at over 80°. Formation energies have the Fermi level at the method's own valence edge, and exchange atoms with fcc Pt and Si. They leave out what the glass itself gained, where undoing the defect shows a gain. If the Pt held all the change, its formal valence would be the charge plus 4. An atom's spin or share is that in its Voronoi cell.", "charges_tried": ["+1", "0", "−1", "−2", "−3", "−4"], "site": "3 of 6", "place_angstrom": [7.58, 8.55, 3.9], "bonds_of_the_Si_that_was_there_in_r2scan": "O at 1.59, O at 1.60, O at 1.62, O at 1.70 Å", "the_host_cells_atoms_by_number_of_bonds_in_r2scan": {"La": {"6": 5, "7": 5, "8": 8, "9": 2}, "O": {"2": 6, "3": 41, "4": 23}, "Si": {"4": 20}}, "structure_before_relaxing_made_from_the_r2scan_host": {"lattice_angstrom": [[11.81, 0.289, 0.08], [0.31, 12.136, 0.123], [0.08, 0.119, 11.095]], "positions_angstrom": {"La1": [2.9, 0.61, 9.01], "La2": [9.07, 11.28, 7.89], "La3": [2.31, 6.81, 6.13], "La4": [4.66, 9.2, 4.37], "La5": [11.25, 7.56, 8.66], "La6": [0.6, 5.82, 1.47], "La7": [6.81, 10.69, 10.8], "La8": [9.57, 10.45, 2.65], "La9": [7.9, 5.48, 3.85], "La10": [0.97, 10.53, 6.26], "La11": [8.56, 6.99, 11.6], "La12": [9.14, 1.71, 4.58], "La13": [5.06, 5.18, 8.79], "La14": [9.19, 1.2, 11.03], "La15": [0.87, 11.96, 1.95], "La16": [0.75, 3.51, 7.18], "La17": [2.43, 9.13, 9.3], "La18": [5.68, 0.38, 2.59], "La19": [8.43, 3.97, 7.58], "La20": [3.41, 3.12, 1.04], "O21": [3.61, 7.03, 4.22], "O22": [7.1, 0.71, 9.63], "O23": [8.94, 7.86, 9.38], "O24": [3.94, 8.6, 0.26], "O25": [1.64, 11.87, 4.22], "O26": [6.65, 7.6, 4.76], "O27": [5.0, 1.09, 6.69], "O28": [6.82, 0.6, 4.6], "O29": [8.92, 9.14, 4.76], "O30": [3.34, 6.92, 8.65], "O31": [2.51, 10.79, 0.04], "O32": [4.67, 9.29, 6.69], "O33": [6.91, 8.97, 8.21], "O34": [2.03, 9.01, 4.79], "O35": [6.86, 9.89, 3.4], "O36": [3.17, 5.23, 2.19], "O37": [11.98, 10.16, 3.12], "O38": [2.94, 4.69, 10.07], "O39": [4.77, 1.83, 10.42], "O40": [10.56, 5.8, 10.9], "O41": [9.24, 3.58, 9.91], "O42": [4.37, 11.6, 4.32], "O43": [10.91, 11.25, 0.69], "O44": [5.34, 5.19, 3.84], "O45": [10.7, 5.78, 3.21], "O46": [1.29, 7.5, 2.7], "O47": [10.44, 9.49, 6.88], "O48": [10.03, 0.85, 8.82], "O49": [5.5, 2.84, 2.14], "O50": [9.65, 4.89, 5.37], "O51": [5.05, 7.22, 2.17], "O52": [1.03, 3.55, 1.19], "O53": [6.73, 11.1, 6.85], "O54": [10.39, 2.67, 6.82], "O55": [5.1, 10.7, 8.98], "O56": [7.32, 4.92, 1.54], "O57": [7.09, 2.51, 0.25], "O58": [8.72, 7.52, 6.82], "O59": [2.34, 10.97, 8.01], "O60": [1.3, 5.56, 8.09], "O61": [6.45, 3.23, 8.85], "O62": [10.83, 12.27, 6.54], "O63": [1.3, 6.91, 10.31], "O64": [0.58, 4.98, 5.29], "O65": [9.18, 10.7, 10.1], "O66": [11.88, 3.7, 9.9], "O67": [11.14, 1.9, 0.81], "O68": [4.91, 10.83, 1.3], "O69": [2.7, 1.45, 5.34], "O70": [0.65, 1.19, 7.76], "O71": [4.4, 5.44, 6.44], "O72": [7.17, 6.17, 8.38], "O73": [11.66, 9.65, 9.78], "O74": [9.96, 8.83, 0.77], "O75": [7.87, 11.76, 1.43], "O76": [10.86, 7.32, 5.41], "O77": [6.65, 8.42, 11.42], "O78": [1.23, 8.38, 7.42], "O79": [2.95, 1.18, 2.58], "O80": [3.14, 2.72, 7.54], "O81": [4.57, 3.16, 5.2], "O82": [2.78, 9.71, 2.43], "O83": [7.78, 1.22, 6.79], "O84": [5.24, 6.3, 10.8], "O85": [10.06, 0.36, 3.17], "O86": [8.05, 2.83, 2.81], "O87": [6.83, 4.41, 5.77], "O88": [8.32, 7.65, 2.77], "O89": [1.84, 1.67, 10.84], "O90": [10.46, 5.19, 8.32], "Si91": [5.71, 10.0, 7.66], "Si92": [2.77, 0.45, 4.03], "Si93": [3.86, 2.16, 6.22], "Si94": [6.98, 3.34, 1.68], "Si95": [10.54, 10.11, 10.84], "Si96": [2.23, 5.96, 9.38], "Si97": [3.55, 10.04, 1.01], "Si98": [6.31, 2.08, 9.98], "Si99": [10.89, 1.29, 7.54], "Si100": [7.85, 7.6, 8.21], "Si101": [5.18, 7.51, 0.56], "Si102": [0.5, 2.51, 0.08], "Si103": [10.47, 4.58, 9.84], "Si104": [1.49, 8.96, 3.25], "Si105": [4.2, 6.11, 3.05], "Si106": [10.94, 5.74, 4.8], "Si107": [9.76, 8.39, 5.94], "Si108": [5.27, 4.61, 5.38], "Si109": [6.45, 0.54, 6.17], "Pt110": [7.58, 8.55, 3.9]}}, "gap_in_hse06_ev": 5.94, "gap_in_r2scan_ev": 4.68, "levels": [{"charges": "+1/0", "above_valence_edge_in_hse06_ev": 1.31, "below_conduction_edge_in_hse06_ev": 4.63, "above_valence_edge_in_r2scan_ev": 0.7}, {"charges": "0/−1", "above_valence_edge_in_hse06_ev": 1.87, "below_conduction_edge_in_hse06_ev": 4.07, "above_valence_edge_in_r2scan_ev": 1.21}, {"charges": "−1/−2", "above_valence_edge_in_hse06_ev": 2.22, "below_conduction_edge_in_hse06_ev": 3.72, "above_valence_edge_in_r2scan_ev": 1.66}, {"charges": "−2/−3", "above_valence_edge_in_hse06_ev": 4.24, "below_conduction_edge_in_hse06_ev": 1.7, "above_valence_edge_in_r2scan_ev": 3.1}, {"charges": "−3/−4", "above_valence_edge_in_hse06_ev": 3.68, "below_conduction_edge_in_hse06_ev": 2.25, "above_valence_edge_in_r2scan_ev": 2.83}, {"charges": "−2/−4", "above_valence_edge_in_hse06_ev": 3.96, "below_conduction_edge_in_hse06_ev": 1.98, "above_valence_edge_in_r2scan_ev": 2.97}], "vertical_levels": [{"from_charge": "+1", "to_charge": "0", "above_valence_edge_in_hse06_ev": 2.5, "below_conduction_edge_in_hse06_ev": 3.44}, {"from_charge": "0", "to_charge": "+1", "above_valence_edge_in_hse06_ev": 0.23, "below_conduction_edge_in_hse06_ev": 5.71}, {"from_charge": "0", "to_charge": "−1", "above_valence_edge_in_hse06_ev": 3.14, "below_conduction_edge_in_hse06_ev": 2.8}, {"from_charge": "−1", "to_charge": "0", "above_valence_edge_in_hse06_ev": 0.67, "below_conduction_edge_in_hse06_ev": 5.27}, {"from_charge": "−1", "to_charge": "−2", "above_valence_edge_in_hse06_ev": 3.59, "below_conduction_edge_in_hse06_ev": 2.35}, {"from_charge": "−2", "to_charge": "−1", "above_valence_edge_in_hse06_ev": 1.11, "below_conduction_edge_in_hse06_ev": 4.82}, {"from_charge": "−2", "to_charge": "−3", "above_valence_edge_in_hse06_ev": 6.59, "below_conduction_edge_in_hse06_ev": -0.65, "notes_on_hse06": ["Here it lies within the conduction band."]}, {"from_charge": "−3", "to_charge": "−2", "above_valence_edge_in_hse06_ev": 1.55, "below_conduction_edge_in_hse06_ev": 4.39}, {"from_charge": "−3", "to_charge": "−4", "above_valence_edge_in_hse06_ev": 4.8, "below_conduction_edge_in_hse06_ev": 1.14}, {"from_charge": "−4", "to_charge": "−3", "above_valence_edge_in_hse06_ev": 2.54, "below_conduction_edge_in_hse06_ev": 3.4}], "u_by_charge_in_hse06_ev": {"0": 0.56, "−1": 0.35, "−2": 2.02, "−3": -0.56}, "states_in_hse06": [{"charge": "+1", "unpaired_electrons": 3, "carriers": "on or beside the defect", "lowest_of_the_charges_tried_at_fermi_levels": "below 1.31 eV", "formation_energy_in_r2scan_ev": 8.54, "correction_included_in_hse06_ev": 0.3, "bonds_of_the_added_Pt": "O at 1.82, O at 1.82, O at 1.84, O at 2.02, La at 3.38 Å", "atoms_with_most_spin": [{"atom": "Pt110", "spin": 1.05}, {"atom": "O26", "spin": 0.85, "from_the_added_atom_angstrom": 1.8, "bonds": "Pt at 1.82, La at 2.66 Å"}, {"atom": "O35", "spin": 0.56, "from_the_added_atom_angstrom": 1.8, "bonds": "Pt at 1.82, La at 2.37, La at 2.69 Å"}, {"atom": "O88", "spin": 0.39, "from_the_added_atom_angstrom": 1.8, "bonds": "Pt at 1.84, La at 2.38, La at 2.54 Å"}], "other_minima": [{"uncorrected_energy_over_this_in_hse06_ev": 0.18, "unpaired_electrons": 1}], "unpaired_electrons_tried_in_either_method": [1, 3, 5], "starts": {"HSE06": 6, "r²SCAN": 23}, "largest_force_ev_per_angstrom": 0.03, "relaxed_positions_of_atoms_that_moved_over_0.15_angstrom": {"La1": [2.85, 0.77, 8.88], "La2": [9.15, 11.31, 8.12], "La3": [2.66, 6.86, 6.32], "La4": [4.59, 9.45, 4.8], "La5": [11.4, 7.58, 8.6], "La7": [6.66, 10.74, 10.82], "La8": [10.13, 9.72, 2.82], "La9": [8.36, 4.93, 3.68], "La11": [8.5, 6.61, 11.23], "La12": [8.89, 0.76, 4.52], "La13": [5.24, 5.16, 8.79], "La14": [9.14, 0.78, 11.46], "La16": [0.67, 3.66, 7.06], "La18": [5.37, 0.41, 2.55], "La19": [8.55, 4.25, 7.52], "O21": [3.86, 7.11, 4.22], "O23": [8.97, 7.79, 9.15], "O24": [4.24, 8.67, 0.21], "O25": [1.4, 12.08, 4.3], "O26": [6.82, 8.01, 4.69], "O27": [4.81, 0.99, 6.7], "O28": [6.49, 0.33, 4.56], "O29": [9.22, 10.25, 4.99], "O30": [3.55, 6.9, 8.73], "O31": [2.26, 10.43, 0.27], "O32": [4.39, 8.92, 7.1], "O33": [6.76, 9.03, 8.48], "O34": [2.22, 9.01, 4.92], "O35": [6.06, 9.91, 3.01], "O36": [3.09, 5.02, 2.51], "O37": [12.33, 10.12, 3.23], "O38": [3.25, 4.83, 10.29], "O39": [4.84, 1.91, 10.29], "O40": [10.85, 5.99, 10.84], "O41": [8.97, 4.48, 9.95], "O42": [4.07, 11.7, 4.45], "O43": [10.98, 10.9, 0.82], "O44": [5.5, 5.19, 3.83], "O45": [10.81, 5.79, 3.33], "O46": [1.35, 7.42, 2.86], "O47": [10.61, 9.5, 7.07], "O48": [10.02, 0.94, 8.97], "O49": [5.52, 2.77, 1.96], "O50": [9.69, 5.44, 5.61], "O51": [4.9, 6.76, 1.85], "O53": [6.13, 10.77, 6.63], "O54": [10.3, 2.76, 6.91], "O55": [4.87, 10.72, 9.05], "O56": [7.45, 4.69, 1.47], "O57": [7.26, 2.38, 0.12], "O58": [8.39, 8.26, 6.61], "O60": [1.56, 5.45, 8.23], "O61": [6.62, 3.19, 8.75], "O62": [10.83, 12.34, 6.68], "O63": [1.52, 6.97, 10.39], "O64": [0.49, 5.75, 5.59], "O65": [9.13, 10.61, 10.35], "O66": [11.6, 3.54, 9.96], "O67": [11.12, 1.76, 0.9], "O68": [4.67, 11.09, 1.08], "O69": [2.61, 1.75, 5.26], "O70": [0.62, 1.4, 7.79], "O71": [4.72, 5.37, 6.46], "O72": [7.17, 6.31, 7.94], "O74": [10.0, 8.5, 0.74], "O75": [7.5, 11.78, 1.44], "O76": [10.45, 7.91, 4.91], "O77": [6.84, 8.51, 12.01], "O78": [1.38, 8.36, 7.48], "O79": [2.8, 1.21, 2.58], "O81": [4.77, 3.11, 5.21], "O82": [3.11, 9.48, 2.56], "O83": [7.56, 0.63, 6.76], "O84": [5.98, 6.68, 10.49], "O85": [9.93, -0.06, 2.85], "O86": [8.07, 2.53, 2.73], "O87": [7.09, 4.27, 5.59], "O88": [8.27, 7.04, 2.61], "O90": [10.72, 5.23, 8.27], "Si91": [5.46, 9.85, 7.84], "Si92": [2.54, 0.61, 4.08], "Si94": [7.05, 3.13, 1.58], "Si95": [10.51, 9.88, 10.89], "Si96": [2.44, 5.98, 9.5], "Si98": [6.41, 2.03, 9.87], "Si99": [10.85, 1.41, 7.65], "Si100": [7.8, 7.78, 8.05], "Si101": [5.37, 7.51, 0.54], "Si103": [10.54, 4.77, 9.83], "Si104": [1.77, 8.84, 3.36], "Si106": [10.9, 6.27, 4.89], "Si107": [9.65, 8.98, 5.89], "Si108": [5.52, 4.54, 5.33], "Si109": [6.14, 0.21, 6.13], "Pt110": [7.04, 8.38, 2.92]}}, {"charge": "0", "unpaired_electrons": 2, "carriers": "on or beside the defect", "lowest_of_the_charges_tried_at_fermi_levels": "above 1.31 eV and below 1.87 eV", "formation_energy_in_r2scan_ev": 9.23, "bonds_of_the_added_Pt": "O at 1.85, O at 1.86, O at 1.86, O at 2.08, La at 3.17 Å", "atoms_with_most_spin": [{"atom": "Pt110", "spin": 0.85}, {"atom": "O35", "spin": 0.41, "from_the_added_atom_angstrom": 1.9, "bonds": "Pt at 1.85, La at 2.34, La at 2.82 Å"}, {"atom": "O88", "spin": 0.37, "from_the_added_atom_angstrom": 1.9, "bonds": "Pt at 1.86, La at 2.34, La at 2.42 Å"}, {"atom": "O26", "spin": 0.3, "from_the_added_atom_angstrom": 1.9, "bonds": "Pt at 1.86, La at 2.31 Å"}], "other_minima": [{"uncorrected_energy_over_this_in_hse06_ev": 0.3, "unpaired_electrons": 0}], "unpaired_electrons_tried_in_either_method": [0, 2, 4], "starts": {"HSE06": 3, "r²SCAN": 23}, "largest_force_ev_per_angstrom": 0.017, "relaxed_positions_of_atoms_that_moved_over_0.15_angstrom": {"La4": [4.55, 9.29, 4.52], "La6": [0.07, 6.21, 1.37], "La8": [9.76, 10.27, 2.68], "La9": [8.18, 5.27, 3.64], "La10": [0.87, 10.39, 6.24], "La11": [8.01, 6.16, 10.83], "La12": [9.12, 1.49, 4.59], "La13": [5.0, 5.07, 8.71], "La14": [9.18, 1.06, 11.19], "La19": [8.45, 3.87, 7.47], "La20": [3.24, 3.15, 1.13], "O21": [3.78, 7.04, 4.31], "O23": [8.89, 7.81, 9.22], "O24": [4.06, 8.7, 0.16], "O25": [1.57, 11.88, 4.36], "O26": [7.88, 7.48, 4.26], "O28": [6.83, 0.38, 4.65], "O29": [9.5, 9.69, 4.82], "O33": [6.69, 9.01, 8.56], "O35": [6.44, 9.65, 3.2], "O36": [3.24, 4.96, 2.53], "O37": [12.15, 10.17, 2.99], "O38": [3.08, 4.79, 10.17], "O40": [10.54, 5.97, 10.66], "O41": [9.0, 4.03, 9.91], "O44": [5.54, 5.28, 3.86], "O45": [10.67, 5.98, 3.42], "O46": [1.47, 7.5, 2.53], "O47": [10.38, 9.4, 7.18], "O48": [9.95, 0.95, 8.92], "O49": [5.38, 2.59, 2.14], "O51": [4.82, 7.05, 2.02], "O52": [0.83, 3.89, 1.04], "O53": [6.71, 11.08, 7.02], "O55": [4.94, 10.83, 9.05], "O56": [7.08, 4.66, 1.48], "O57": [7.05, 2.32, 0.26], "O58": [8.19, 8.15, 6.65], "O62": [10.87, 12.2, 6.72], "O64": [0.57, 5.17, 5.44], "O65": [9.27, 10.6, 10.24], "O66": [11.68, 3.63, 9.86], "O67": [11.02, 2.05, 0.94], "O68": [4.91, 10.99, 1.15], "O70": [0.63, 1.25, 7.92], "O71": [4.59, 5.44, 6.43], "O73": [11.76, 9.73, 9.69], "O74": [10.47, 8.78, 0.85], "O76": [10.56, 7.29, 5.78], "O77": [6.71, 8.46, 11.77], "O79": [2.7, 1.2, 2.62], "O82": [2.95, 9.72, 2.4], "O84": [5.54, 6.5, 10.61], "O86": [7.97, 2.62, 2.8], "O87": [6.99, 4.32, 5.7], "O88": [8.48, 6.88, 1.85], "O89": [1.7, 1.79, 10.96], "O90": [10.51, 5.14, 8.14], "Si91": [5.63, 10.07, 7.81], "Si94": [6.84, 3.1, 1.7], "Si95": [10.74, 10.1, 10.87], "Si100": [7.7, 7.74, 8.14], "Si102": [0.34, 2.65, 0.14], "Si103": [10.45, 4.68, 9.69], "Si104": [1.62, 8.94, 3.14], "Si106": [10.88, 5.84, 5.02], "Si107": [9.61, 8.61, 5.97], "Si108": [5.44, 4.6, 5.35], "Pt110": [7.38, 8.17, 2.61]}}, {"charge": "−1", "unpaired_electrons": 1, "carriers": "on or beside the defect", "lowest_of_the_charges_tried_at_fermi_levels": "above 1.87 eV and below 2.22 eV", "formation_energy_in_r2scan_ev": 10.45, "correction_included_in_hse06_ev": -0.04, "bonds_of_the_added_Pt": "O at 1.91, O at 1.93, O at 1.96, O at 2.08, La at 3.04 Å", "atoms_with_most_spin": [{"atom": "Pt110", "spin": 0.49}, {"atom": "O35", "spin": 0.28, "from_the_added_atom_angstrom": 1.9, "bonds": "Pt at 1.91, La at 2.29, La at 2.84 Å"}, {"atom": "O26", "spin": 0.11, "from_the_added_atom_angstrom": 1.9, "bonds": "Si at 1.85, Pt at 1.93, La at 2.45 Å"}], "other_minima": [{"uncorrected_energy_over_this_in_hse06_ev": 0.23, "unpaired_electrons": 1}], "unpaired_electrons_tried_in_either_method": [1, 3], "starts": {"HSE06": 2, "r²SCAN": 24}, "largest_force_ev_per_angstrom": 0.014, "relaxed_positions_of_atoms_that_moved_over_0.15_angstrom": {"La1": [2.74, 0.58, 9.06], "La2": [9.19, 11.0, 7.87], "La3": [2.39, 6.69, 6.17], "La5": [11.17, 7.56, 8.45], "La6": [-0.11, 6.3, 1.32], "La8": [9.76, 10.34, 2.64], "La9": [8.2, 5.29, 3.58], "La10": [0.84, 10.3, 6.15], "La11": [8.05, 6.21, 10.89], "La12": [9.17, 1.56, 4.59], "La15": [0.82, 12.1, 1.97], "La18": [5.78, 0.23, 2.65], "La19": [8.42, 3.75, 7.47], "La20": [3.22, 3.14, 1.12], "O21": [3.75, 6.99, 4.33], "O22": [6.96, 0.66, 9.67], "O23": [8.86, 7.86, 9.17], "O24": [4.16, 8.74, 0.15], "O26": [8.45, 7.62, 4.32], "O28": [6.9, 0.41, 4.67], "O29": [9.54, 9.84, 4.8], "O33": [6.63, 9.03, 8.58], "O34": [2.03, 8.89, 4.63], "O35": [6.56, 9.63, 3.34], "O36": [3.36, 4.94, 2.5], "O37": [12.16, 10.18, 2.9], "O38": [3.07, 4.83, 10.17], "O39": [4.63, 1.93, 10.37], "O40": [10.51, 5.97, 10.55], "O41": [9.0, 3.96, 9.9], "O43": [11.02, 11.36, 0.55], "O44": [5.6, 5.35, 3.92], "O45": [10.74, 5.85, 3.4], "O46": [1.44, 7.5, 2.39], "O47": [10.34, 9.24, 6.98], "O49": [5.37, 2.55, 2.19], "O50": [9.73, 4.59, 5.32], "O51": [4.86, 7.14, 2.11], "O52": [0.81, 3.92, 0.99], "O53": [6.75, 11.12, 7.04], "O54": [10.42, 2.52, 6.81], "O55": [4.92, 10.88, 9.0], "O56": [7.0, 4.68, 1.49], "O57": [7.02, 2.34, 0.28], "O58": [8.07, 8.24, 6.63], "O59": [2.21, 10.93, 7.93], "O60": [1.36, 5.44, 8.16], "O62": [10.9, 12.14, 6.66], "O64": [0.57, 5.09, 5.46], "O66": [11.68, 3.63, 9.81], "O67": [10.98, 2.08, 0.88], "O68": [4.94, 11.01, 1.16], "O70": [0.61, 1.19, 7.94], "O71": [4.61, 5.47, 6.48], "O72": [7.09, 6.27, 8.27], "O73": [11.65, 9.75, 9.55], "O74": [10.48, 8.82, 0.78], "O76": [10.48, 7.15, 5.75], "O77": [6.8, 8.47, 11.9], "O78": [1.28, 8.27, 7.32], "O79": [2.63, 1.2, 2.59], "O82": [2.97, 9.7, 2.37], "O84": [5.59, 6.56, 10.67], "O86": [7.96, 2.69, 2.82], "O87": [6.99, 4.33, 5.74], "O88": [8.7, 6.79, 1.81], "O89": [1.67, 1.79, 10.94], "O90": [10.46, 5.08, 8.07], "Si91": [5.62, 10.11, 7.78], "Si94": [6.81, 3.11, 1.73], "Si95": [10.69, 10.12, 10.79], "Si100": [7.65, 7.78, 8.12], "Si102": [0.33, 2.67, 0.11], "Si103": [10.43, 4.65, 9.63], "Si104": [1.61, 8.92, 3.05], "Si105": [4.28, 6.04, 3.15], "Si106": [10.88, 5.71, 4.99], "Si107": [9.41, 8.46, 5.65], "Si108": [5.45, 4.63, 5.4], "Pt110": [7.62, 8.19, 2.68]}}, {"charge": "−2", "unpaired_electrons": 0, "carriers": "on or beside the defect", "lowest_of_the_charges_tried_at_fermi_levels": "above 2.22 eV and below 3.96 eV", "formation_energy_in_r2scan_ev": 12.11, "correction_included_in_hse06_ev": 0.04, "bonds_of_the_added_Pt": "O at 2.00, O at 2.02, O at 2.03, O at 2.04, La at 3.08 Å", "other_minima": [{"uncorrected_energy_over_this_in_hse06_ev": 0.47, "unpaired_electrons": 0}], "unpaired_electrons_tried_in_either_method": [0, 2], "starts": {"HSE06": 2, "r²SCAN": 28}, "largest_force_ev_per_angstrom": 0.03, "relaxed_positions_of_atoms_that_moved_over_0.15_angstrom": {"La1": [2.72, 0.57, 9.06], "La2": [9.21, 10.99, 7.81], "La5": [11.18, 7.65, 8.48], "La6": [-0.13, 6.32, 1.33], "La8": [9.67, 10.34, 2.71], "La9": [8.14, 5.24, 3.49], "La10": [0.81, 10.3, 6.21], "La11": [8.02, 6.19, 10.91], "La15": [0.77, 12.1, 2.03], "La18": [5.81, 0.1, 2.69], "La19": [8.4, 3.81, 7.47], "La20": [3.22, 3.09, 1.11], "O23": [8.83, 7.86, 9.24], "O24": [4.08, 8.75, 0.15], "O25": [1.55, 11.85, 4.36], "O26": [8.13, 7.51, 4.35], "O28": [6.96, 0.43, 4.69], "O29": [9.64, 9.62, 4.88], "O33": [6.63, 9.07, 8.58], "O34": [2.0, 8.89, 4.65], "O35": [6.5, 9.78, 3.35], "O36": [3.33, 4.91, 2.49], "O37": [12.12, 10.19, 2.93], "O38": [3.08, 4.78, 10.16], "O39": [4.63, 1.93, 10.34], "O40": [10.5, 5.99, 10.57], "O41": [8.99, 4.0, 9.89], "O44": [5.57, 5.34, 3.88], "O45": [10.71, 5.93, 3.42], "O46": [1.43, 7.53, 2.38], "O47": [10.7, 9.56, 7.34], "O49": [5.35, 2.45, 2.17], "O50": [9.71, 4.52, 5.25], "O51": [4.8, 7.11, 2.04], "O52": [0.79, 3.93, 1.0], "O53": [6.74, 11.16, 7.03], "O55": [4.91, 10.9, 8.99], "O56": [6.89, 4.64, 1.45], "O57": [7.02, 2.32, 0.26], "O58": [8.2, 8.39, 6.75], "O59": [2.19, 10.94, 7.99], "O60": [1.37, 5.44, 8.17], "O64": [0.51, 5.14, 5.49], "O65": [9.28, 10.58, 10.15], "O66": [11.66, 3.65, 9.81], "O67": [10.95, 2.09, 0.88], "O68": [4.92, 11.03, 1.11], "O71": [4.61, 5.51, 6.46], "O72": [7.08, 6.31, 8.18], "O73": [11.82, 9.63, 9.87], "O74": [10.36, 8.84, 0.93], "O76": [10.3, 7.1, 5.79], "O77": [6.73, 8.51, 11.83], "O78": [1.35, 8.25, 7.36], "O79": [2.57, 1.21, 2.6], "O82": [2.94, 9.74, 2.37], "O84": [5.55, 6.59, 10.61], "O86": [7.95, 2.71, 2.79], "O87": [6.96, 4.34, 5.72], "O88": [8.63, 6.72, 1.8], "O89": [1.64, 1.81, 10.93], "O90": [10.46, 5.14, 8.08], "Si91": [5.62, 10.14, 7.76], "Si94": [6.77, 3.06, 1.71], "Si95": [10.69, 10.1, 10.9], "Si97": [3.6, 10.16, 0.93], "Si100": [7.66, 7.81, 8.16], "Si102": [0.3, 2.69, 0.11], "Si103": [10.42, 4.7, 9.63], "Si104": [1.58, 8.94, 3.07], "Si106": [10.82, 5.7, 5.0], "Si107": [9.14, 8.22, 5.42], "Si108": [5.43, 4.65, 5.37], "Pt110": [7.48, 8.18, 2.59]}}, {"charge": "−3", "unpaired_electrons": 1, "carriers": "on or beside the defect", "formation_energy_in_r2scan_ev": 15.21, "correction_included_in_hse06_ev": 0.35, "bonds_of_the_added_Pt": "O at 1.89, O at 1.98, La at 2.96 Å", "atoms_with_most_spin": [{"atom": "Pt110", "spin": 0.67}, {"atom": "O35", "spin": 0.21, "from_the_added_atom_angstrom": 1.9, "bonds": "Pt at 1.89, La at 2.23, La at 2.44 Å"}], "unpaired_electrons_tried_in_either_method": [1, 3], "starts": {"HSE06": 1, "r²SCAN": 26}, "largest_force_ev_per_angstrom": 0.036, "relaxed_positions_of_atoms_that_moved_over_0.15_angstrom": {"La2": [9.05, 11.33, 8.07], "La3": [2.11, 6.69, 5.82], "La4": [4.56, 9.36, 4.67], "La5": [11.26, 7.58, 8.28], "La6": [0.16, 6.13, 1.37], "La7": [6.89, 10.51, 10.89], "La8": [9.83, 9.9, 2.65], "La9": [8.28, 5.9, 3.84], "La11": [8.05, 6.28, 11.07], "La12": [8.99, 0.9, 4.54], "La13": [4.99, 5.05, 8.63], "La14": [9.14, 0.95, 11.51], "La18": [5.62, 0.24, 2.65], "La19": [8.48, 3.91, 7.45], "O21": [3.8, 7.14, 4.2], "O22": [7.08, 0.58, 9.72], "O23": [8.97, 7.7, 9.03], "O24": [3.92, 8.47, 0.15], "O25": [1.48, 12.01, 4.35], "O26": [9.67, 8.36, 4.42], "O27": [4.9, 1.13, 6.81], "O28": [6.56, 0.63, 4.72], "O29": [8.95, 10.72, 5.31], "O30": [3.49, 6.92, 8.85], "O32": [4.7, 9.28, 6.97], "O33": [6.89, 9.2, 8.53], "O35": [6.35, 10.13, 3.6], "O36": [3.3, 5.07, 2.43], "O37": [12.18, 10.1, 3.01], "O41": [8.89, 4.18, 9.83], "O42": [4.15, 11.68, 4.37], "O43": [11.1, 11.21, 0.57], "O44": [5.56, 5.34, 3.86], "O45": [10.75, 5.84, 3.44], "O46": [1.37, 7.36, 2.86], "O48": [9.94, 0.92, 9.08], "O50": [9.7, 4.98, 5.55], "O51": [5.01, 7.06, 1.97], "O52": [0.9, 3.84, 1.08], "O53": [6.62, 11.19, 7.06], "O54": [10.42, 2.64, 7.05], "O55": [4.96, 10.81, 9.17], "O56": [7.58, 4.54, 1.85], "O58": [8.11, 8.25, 6.5], "O60": [1.49, 5.56, 8.0], "O62": [10.9, 12.26, 6.85], "O64": [0.67, 4.44, 5.18], "O65": [9.28, 10.44, 10.25], "O66": [11.58, 3.61, 9.99], "O67": [11.09, 1.98, 1.04], "O69": [2.69, 1.66, 5.33], "O70": [0.65, 1.22, 8.08], "O72": [6.92, 6.43, 8.18], "O73": [11.77, 9.72, 9.52], "O74": [10.66, 8.66, 0.74], "O75": [7.84, 11.5, 1.52], "O76": [11.53, 6.93, 5.91], "O77": [6.57, 8.21, 11.13], "O78": [1.41, 8.35, 7.29], "O79": [2.74, 1.24, 2.61], "O80": [3.19, 2.88, 7.55], "O81": [4.75, 3.19, 5.25], "O82": [2.93, 9.55, 2.4], "O84": [5.4, 6.01, 10.79], "O85": [10.09, 0.05, 2.88], "O86": [7.96, 2.0, 2.59], "O87": [6.95, 4.57, 5.79], "O88": [8.32, 7.23, 1.99], "O89": [1.72, 1.77, 10.95], "O90": [10.62, 5.19, 8.25], "Si91": [5.66, 10.13, 7.9], "Si92": [2.61, 0.58, 4.09], "Si94": [7.0, 3.03, 1.77], "Si95": [10.8, 10.01, 10.77], "Si99": [10.89, 1.3, 7.84], "Si100": [7.71, 7.82, 8.05], "Si101": [5.12, 7.33, 0.39], "Si102": [0.37, 2.61, 0.2], "Si103": [10.4, 4.72, 9.78], "Si104": [1.62, 8.87, 3.22], "Si106": [11.12, 5.63, 5.02], "Si107": [9.3, 9.17, 5.74], "Si108": [5.42, 4.68, 5.35], "Si109": [6.35, 0.58, 6.3], "Pt110": [7.16, 8.63, 2.77]}}, {"charge": "−4", "unpaired_electrons": 0, "carriers": "on or beside the defect", "lowest_of_the_charges_tried_at_fermi_levels": "above 3.96 eV", "formation_energy_in_r2scan_ev": 18.04, "correction_included_in_hse06_ev": 0.97, "bonds_of_the_added_Pt": "O at 1.98, O at 2.07, La at 2.81, La at 3.39 Å", "unpaired_electrons_tried_in_either_method": [0, 2], "starts": {"HSE06": 1, "r²SCAN": 31}, "largest_force_ev_per_angstrom": 0.032, "relaxed_positions_of_atoms_that_moved_over_0.15_angstrom": {"La2": [9.04, 11.34, 8.07], "La3": [2.11, 6.7, 5.78], "La4": [4.62, 9.36, 4.62], "La5": [11.27, 7.57, 8.28], "La6": [0.1, 6.18, 1.35], "La7": [6.92, 10.44, 10.92], "La8": [9.78, 9.88, 2.63], "La9": [8.28, 6.04, 3.78], "La11": [8.03, 6.24, 11.05], "La12": [9.01, 0.91, 4.52], "La13": [4.99, 5.04, 8.61], "La14": [9.15, 0.96, 11.5], "La17": [2.52, 9.1, 9.15], "La18": [5.64, 0.19, 2.65], "La19": [8.49, 3.87, 7.43], "O21": [3.81, 7.15, 4.18], "O22": [7.07, 0.57, 9.73], "O23": [8.98, 7.68, 9.0], "O24": [3.89, 8.45, 0.15], "O25": [1.45, 12.01, 4.36], "O26": [9.74, 8.37, 4.43], "O27": [4.91, 1.18, 6.79], "O28": [6.58, 0.69, 4.72], "O29": [8.96, 10.72, 5.31], "O30": [3.5, 6.91, 8.85], "O32": [4.76, 9.29, 6.94], "O33": [6.96, 9.26, 8.5], "O35": [6.31, 10.2, 3.58], "O36": [3.34, 5.06, 2.45], "O37": [12.17, 10.1, 2.99], "O40": [10.46, 5.89, 10.82], "O41": [8.91, 4.13, 9.8], "O42": [4.13, 11.7, 4.37], "O43": [11.13, 11.25, 0.52], "O44": [5.59, 5.37, 3.88], "O45": [10.75, 5.85, 3.43], "O46": [1.38, 7.37, 2.82], "O48": [9.94, 0.93, 9.06], "O50": [9.66, 4.99, 5.52], "O51": [5.03, 7.06, 1.95], "O52": [0.9, 3.88, 1.06], "O53": [6.63, 11.24, 7.05], "O54": [10.45, 2.63, 7.01], "O55": [4.98, 10.8, 9.16], "O56": [7.55, 4.54, 1.84], "O58": [8.12, 8.24, 6.47], "O60": [1.5, 5.57, 7.98], "O62": [10.91, 12.24, 6.85], "O64": [0.63, 4.39, 5.17], "O65": [9.31, 10.43, 10.23], "O66": [11.6, 3.61, 9.97], "O67": [11.09, 2.01, 1.04], "O68": [4.89, 10.79, 1.12], "O69": [2.66, 1.66, 5.35], "O70": [0.66, 1.21, 8.08], "O72": [6.87, 6.48, 8.18], "O73": [11.8, 9.73, 9.49], "O74": [10.73, 8.69, 0.72], "O75": [7.88, 11.5, 1.5], "O76": [11.53, 6.9, 5.91], "O77": [6.52, 8.15, 10.99], "O78": [1.43, 8.35, 7.27], "O79": [2.68, 1.27, 2.62], "O80": [3.19, 2.9, 7.54], "O82": [2.92, 9.57, 2.37], "O84": [5.34, 5.95, 10.81], "O85": [10.09, 0.07, 2.86], "O86": [7.98, 2.01, 2.58], "O87": [6.88, 4.54, 5.9], "O88": [8.43, 7.21, 1.87], "O89": [1.73, 1.78, 10.95], "O90": [10.63, 5.17, 8.22], "Si91": [5.69, 10.15, 7.88], "Si92": [2.58, 0.59, 4.09], "Si94": [6.99, 3.03, 1.77], "Si95": [10.85, 10.03, 10.75], "Si97": [3.57, 9.92, 0.91], "Si99": [10.9, 1.29, 7.83], "Si100": [7.72, 7.83, 8.03], "Si101": [5.1, 7.29, 0.36], "Si102": [0.37, 2.63, 0.2], "Si103": [10.4, 4.7, 9.75], "Si104": [1.62, 8.88, 3.2], "Si106": [11.1, 5.6, 5.01], "Si107": [9.31, 9.18, 5.73], "Si109": [6.36, 0.63, 6.29], "Pt110": [7.25, 8.67, 2.75]}}]}